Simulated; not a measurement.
{"formula": "Cu2InGaTe2Se2", "space_group": "C2", "property": "Seebeck coefficient against doping and temperature", "of": {"carriers": "holes"}, "method": {"name": "Boltzmann equation at a constant relaxation time, on r²SCAN's bands with spin–orbit coupling and without rVV10", "program": "The DFT code and BoltzTraP2 26.3.1", "known_error": "In our tests on 18 doped crystals with gaps under 1 eV in r²SCAN, it missed 76 measured coefficients by 24 μV/K in the median, and nine in ten by under 100."}, "notes": ["BoltzTraP2 interpolated the bands from 293 k-points that symmetry leaves distinct, and misses further points near the edges by about 2 meV.", "The undoped values hang on the gap, and the coefficient above all on the assumption that electrons and holes have the same relaxation time. At 300 K they hold only for a perfect crystal, since a real one's defects can outnumber so few carriers.", "Each mass is that of one parabolic band with as many holes and the same conductivity or Seebeck coefficient. Those are of the holes alone, and count the undoped crystal's own among them.", "The values without an axis are for grains of all orientations side by side. In so low a symmetry the axes are the conductivity's principal ones, which are found anew at each doping and temperature.", "While one sign of carrier conducts, the coefficient depends on how the relaxation time changes with energy, and not on its length. The second set of values has scattering in proportion to the density of states, which in doped crystals missed measurements by more, nearly always falling short, and sometimes had the wrong sign.", "Doping only moves the Fermi level in the static crystal's bands, which is crude at 10²¹ per cm³. Phonon drag and polarons are left out, and whether the crystal can be so doped or so heated isn't calculated.", "The remaining notes are on the crystal's structure and ground state.", "r²SCAN+rVV10 puts Cu's and Ag's filled d levels too high, so such a compound's gap is typically 0.6 to 1.1 eV too narrow, and can close.", "With spin–orbit coupling a gap in r²SCAN+rVV10 is usually too narrow, so it needn't be nearer the real one than the gap without."], "caution": "Some of these results are doubtful; see the notes after them.", "values": {"net_doping_per_cm3": [1e+18, 1e+19, 1e+20, 1e+21], "seebeck_coefficient_microvolt_per_K": {"300 K": [430, 252, 117, 50], "600 K": [7, 359, 207, 95], "900 K": [-108, 169, 270, 130]}, "seebeck_coefficient_with_scattering_by_density_of_states_microvolt_per_K": {"300 K": [270, 127, 54, 11], "600 K": [-261, -82, 99, 25], "900 K": [-148, -206, 5, 41]}, "seebeck_coefficient_by_axis_microvolt_per_K": {"best conducting": {"300 K": [406, 230, 110, 51], "600 K": [37, 349, 200, 96], "900 K": [-95, 185, 266, 129]}, "second": {"300 K": [456, 269, 118, 46], "600 K": [12, 364, 206, 90], "900 K": [-124, 172, 268, 126]}, "third": {"300 K": [453, 276, 126, 52], "600 K": [-36, 370, 217, 98], "900 K": [-105, 145, 279, 135]}}, "conductivity_over_relaxation_time_1e18_per_ohm_m_s": {"300 K": [0.054, 0.5, 4.2, 32], "600 K": [0.13, 0.43, 3.9, 31], "900 K": [0.71, 0.62, 3.5, 29]}, "conductivity_over_relaxation_time_by_axis_1e18_per_ohm_m_s": {"best conducting": {"300 K": [0.081, 0.71, 5.1, 38], "600 K": [0.15, 0.54, 4.7, 37], "900 K": [0.8, 0.73, 4.2, 34]}, "second": {"300 K": [0.045, 0.44, 4.1, 30], "600 K": [0.12, 0.4, 3.7, 29], "900 K": [0.68, 0.59, 3.4, 27]}, "third": {"300 K": [0.035, 0.33, 3.3, 28], "600 K": [0.12, 0.33, 3.2, 27], "900 K": [0.67, 0.55, 3.0, 26]}}, "undoped_seebeck_coefficient_microvolt_per_K": {"300 K": -357, "600 K": -182, "900 K": -130}, "undoped_seebeck_coefficient_with_scattering_by_density_of_states_microvolt_per_K": {"300 K": -436, "600 K": -209, "900 K": -138}, "undoped_seebeck_coefficient_by_axis_microvolt_per_K": {"best conducting": {"300 K": -313, "600 K": -168, "900 K": -120}, "second": {"300 K": -400, "600 K": -200, "900 K": -144}, "third": {"300 K": -368, "600 K": -182, "900 K": -128}}, "undoped_conductivity_over_relaxation_time_1e18_per_ohm_m_s": {"300 K": 0.0052, "600 K": 0.19, "900 K": 0.78}, "undoped_conductivity_over_relaxation_time_by_axis_1e18_per_ohm_m_s": {"best conducting": {"300 K": 0.0059, "600 K": 0.21, "900 K": 0.86}, "second": {"300 K": 0.0048, "600 K": 0.18, "900 K": 0.74}, "third": {"300 K": 0.0047, "600 K": 0.18, "900 K": 0.73}}, "undoped_carriers_of_each_sign_per_cm3": {"300 K": 1.1e+16, "600 K": 5.5e+17, "900 K": 3.1e+18}, "fermi_level_below_the_valence_band_top_eV": {"300 K": [-0.05, 0.01, 0.11, 0.31], "600 K": [-0.18, -0.07, 0.07, 0.3], "900 K": [-0.26, -0.17, 0.01, 0.27]}, "conductivity_mass_in_electron_masses": {"300 K": [0.53, 0.57, 0.67, 0.88], "600 K": [0.67, 0.68, 0.73, 0.9], "900 K": [0.78, 0.78, 0.81, 0.96]}, "seebeck_mass_in_electron_masses": {"300 K": [0.62, 0.69, 0.94, 1.7], "600 K": [0.95, 0.97, 1.1, 1.7], "900 K": [1.2, 1.2, 1.3, 1.7]}, "highest_power_factor_over_relaxation_time_1e10_W_per_m_K2_s": {"300 K": 7.9, "600 K": 28, "900 K": 49}, "doping_at_that_power_factor_per_cm3": {"300 K": 1e+21, "600 K": 1e+21, "900 K": 1e+21}, "seebeck_coefficient_at_that_power_factor_microvolt_per_K": {"300 K": 50, "600 K": 95, "900 K": 130}, "with_a_coefficient_of_at_least_100_microvolt_per_K": {"highest_power_factor_over_relaxation_time_1e10_W_per_m_K2_s": {"300 K": 5.8, "600 K": 27}, "doping_at_that_power_factor_per_cm3": {"300 K": 1e+20, "600 K": 9e+20}, "seebeck_coefficient_at_that_power_factor_microvolt_per_K": {"300 K": 101, "600 K": 100}}, "gap_of_these_bands_eV": 0.26}, "structure": {"cell": {"a": 8.336, "b": 11.744, "c": 5.893, "beta": 134.89}, "sites": [["Cu", "2a", 0, 0, 0], ["Cu", "2b", 0, 0.2748, 0.5], ["In", "2a", 0, 0.5055, 0], ["Ga", "2b", 0, 0.769, 0.5], ["Te", "4c", 0.2236, 0.1433, 0.9858], ["Se", "4c", 0.2354, 0.8826, 0.4725]], "relaxed_in": "r²SCAN+rVV10", "starting_structure": "a calculated one from the Materials Project"}, "ground_state": {"method": "r²SCAN+rVV10", "program": "dft", "energy_above_hull_meV_per_atom": 34, "magnetic_order": "none"}, "notes_on_the_results": {"notes": ["The undoped crystal's own electrons and holes change the coefficient by 10 μV/K or more up to 10¹⁹ per cm³ at 600 K and up to 10¹⁹ at 900 K, and the second set's often at heavier doping and lower temperature too. Those values, of which some even have their sign reversed, hang on the gap, and on giving electrons and holes the same relaxation time. r²SCAN usually makes a gap too narrow. HSE06 gives these bands a gap of 0.84 eV.", "The bands have a gap of 0.26 eV, against a gap of 0.38 eV without spin–orbit coupling.", "Within 0.3 eV of their top, the valence bands have maxima at Γ (one valley).", "The highest power factor is sought among the dopings of 10¹⁷ to 10²¹ per cm³ that give the coefficient the carriers' own sign, and leave the Fermi level within 0.5 eV of the gap. At 300, 600 and 900 K it is still rising at one of those limits. At 300 and 600 K its coefficient is under 100 μV/K in size, so the carriers' own conduction of heat would leave a poor thermoelectric."]}, "run_times": {"this_property": ["r²SCAN single point, 2 runs (8 atoms): 21 s (48 k-points) and 23 s (200 k-points) on 4 vCPUs.", "r²SCAN single point with band energies (8 atoms, 128 k-points, bands at 180 k-points): 18 s on 16 vCPUs (AMD EPYC).", "r²SCAN single point with band energies (8 atoms, 128 k-points, bands at 5 k-points): 15 s on 4 vCPUs (AMD EPYC).", "r²SCAN+SOC single point with band energies, 4 runs (8 atoms, 96 k-points): from 32 s (bands at 35 k-points) to 65 s (bands at 139 k-points) on 16 vCPUs (AMD EPYC), summing to 3.2 min.", "BoltzTraP2, band interpolation and Boltzmann transport (8 atoms, 12 bands, 293 irreducible k-points): 21 s on 4 vCPUs (Intel Xeon).", "BoltzTraP2, band interpolation and search for valleys (8 atoms, 12 bands, 293 irreducible k-points): 17 s on 4 vCPUs (Intel Xeon).", "Together these used 62 vCPU-minutes."]}}